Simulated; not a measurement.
{"formula": "GeV4Se8", "space_group": "Imm2", "property": "band gap", "method": {"name": "HSE06, without phonons or spin–orbit coupling", "program": "dft", "known_error": "In our tests on 44 magnetic insulators of 3d metals, HSE06 missed the measured gap, mostly an edge of absorption, by 0.7 eV on average, and was usually too wide."}, "notes": ["Whether the gap is direct is judged in the zone of the magnetic cell, which is twice as large as the crystal's primitive cell and folds its bands.", "HSE06 can open a false gap in a magnetic chalcogenide, pnictide or intermetallic compound of V, Cr, Fe, Co or Ni that is really a metal, or make a real gap far too wide: in one of our tests three times the measured one.", "The remaining notes are on the crystal's structure and ground state.", "Without a U, r²SCAN can turn an insulating sulfide or selenide with moments into a metal, as r²SCAN did GaV₄S₈ in our tests, though most such metals had no gap in HSE06 either.", "r²SCAN can give a metal moments that are too large, or that the real one lacks, and can choose the wrong order."], "values": {"band_gap_eV": 0.15, "gap_type": "indirect", "least_direct_gap_eV": 0.22}, "structure": {"cell": {"a": 7.417, "b": 7.423, "c": 10.189}, "sites": [["Ge", "2a", 0, 0, 0], ["V", "4c", 0.2236, 0, 0.3993], ["V", "4d", 0, 0.2285, 0.6031], ["Se", "4c", 0.2422, 0, 0.6351], ["Se", "4c", 0.2717, 0, 0.1362], ["Se", "4d", 0, 0.2462, 0.3674], ["Se", "4d", 0, 0.2764, 0.8666]], "relaxed_in": "r²SCAN", "starting_structure": "a calculated one from the Materials Project"}, "ground_state": {"method": "r²SCAN", "program": "dft", "energy_above_hull_meV_per_atom": 4, "band_gap_eV": 0.0, "magnetic_order": "antiferromagnetic"}, "notes_on_the_results": {"notes": ["The remaining notes are on the crystal's structure and ground state.", "The crystal's structure is within 0.1 Å of space group I-4m2.", "The crystal's relaxation began in space group R3m with 13 atoms in the primitive cell, and didn't keep that symmetry."]}, "run_times": {"this_property": ["HSE06 single point with band energies, 3 runs (26 atoms, 30 k-points, spin-polarised): from 3.4 min to 5.2 min (both of those: bands at 7 k-points) on 32 vCPUs, summing to 13 min.", "PBEsol+U single point, 4 runs (26 atoms, 4 k-points, spin-polarised): 9 to 61 s each on 4 vCPUs (AMD EPYC), summing to 2.4 min.", "PBEsol+U search for the lowest filling of the orbitals (26 atoms, 4 k-points, spin-polarised, light settings): 11 min on 4 vCPUs (AMD EPYC).", "PBEsol+U single point, 2 runs (26 atoms, 4 k-points, spin-polarised): 55 s to 6.3 min each on 4 vCPUs (AMD EPYC).", "Together these used 8.3 vCPU-hours."]}}